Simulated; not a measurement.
{"formula": "Pt15CuZn4", "space_group": "P4/mmm", "property": "optical response and colour of a metal", "method": {"name": "r²SCAN", "program": "dft", "known_error": "In our tests on 21 metals, its reflectance near 633 nm missed the measured one by 4 percentage points in the median, but by 19 to 28 in copper, TiN and AuAl₂, and in an earlier test by 38 in VN."}, "notes": ["The spectrum is that of independent particles, without local fields or spin–orbit coupling. The free electrons' damping isn't calculated, but taken as 0.1 eV. The transitions between bands are smeared by 0.1 eV, and their lifetimes, which would smooth peaks and dips, are left out.", "A reflectance is a flat surface's at normal incidence, and the colour is that of its mirror reflection in daylight. They and ε are means over polarisations. The film is free-standing and has that mean ε, and the sunlight is AM1.5G. The sphere is far smaller than the wavelength, and a value for a range is a mean over photon energy.", "The lowest plasmon is taken as the first energy at which ε₁ rises through zero with an ε₂ under 2, or under 5 if that zero is sharp."], "values": {"unscreened_plasma_energy_of_free_electrons_eV": 5.7, "least_unscreened_plasma_energy_over_polarisations_eV": 5.56, "polarisation_of_plasmon_and_onset": "none, as they are those of the mean ε", "lowest_plasmon_eV": null, "interband_onset_eV": null, "reflectance_percent": {"450 nm": 61, "550 nm": 66, "633 nm": 67, "650 nm": 68}, "permittivity_at_633_nm": {"ε1": -12, "ε2": 22}, "interband_ε2": {"0.5 eV": 86, "0.75 eV": 49, "1 eV": 48, "1.25 eV": 39, "1.5 eV": 30, "2 eV": 22, "3 eV": 12, "5 eV": 4.6}, "plasmonic_quality_−ε1/ε2_at_633_nm": 0.52, "colour_CIELAB": {"L*": 85, "a*": -1, "b*": 4, "C*": 4}, "sunlight_absorbed_by_an_opaque_piece_percent": 29, "daylight_through_a_10_nm_film_percent": 19, "width_of_hyperbolic_range_eV": 0.0, "absorption_of_a_small_sphere_in_water_um2_per_um3": {"400 to 700 nm": 15, "700 to 1350 nm": 3.2}, "mean_interband_ε2_from_800_to_2500_nm": 46}, "structure": {"cell": {"a": 3.892, "c": 19.412}, "sites": [["Pt", "1a", 0, 0, 0], ["Pt", "2e", 0, 0.5, 0.5], ["Pt", "2g", 0, 0, 0.1988], ["Pt", "2g", 0, 0, 0.3994], ["Pt", "4i", 0, 0.5, 0.0988], ["Pt", "4i", 0, 0.5, 0.2993], ["Cu", "1c", 0.5, 0.5, 0], ["Zn", "2h", 0.5, 0.5, 0.1993], ["Zn", "2h", 0.5, 0.5, 0.4]], "relaxed_in": "r²SCAN", "starting_structure": "a calculated one from the Alexandria database"}, "ground_state": {"method": "r²SCAN", "program": "dft", "energy_above_hull_meV_per_atom": 0, "magnetic_order": "none"}, "notes_on_the_results": {"notes": ["The free electrons' plasma energy is 5.70 eV (5.8 across c and 5.6 along c). The mean ε₁ first rises through zero at 5.35 eV, but with an ε₂ of 4.5 that is too damped to count as a plasmon. With such a loss a zero counts only if its width is under a fifth of its energy, and this one's width is 1.52 eV. The mean ε has no plasmon up to 24 eV.", "Up to 8 eV, the mean ε₂ of the transitions between bands has a local peak of 5.9 at 5.8 eV. It is already over 1 at 0.3 eV, the lowest energy that is looked at, so no onset is given.", "Between 0.5 and 5 eV, a small sphere of it in water absorbs with its most prominent peak at 4.86 eV, where its cross-section for each volume is 101 μm² per μm³ and ε is −2.2 + 4.8i. The sphere's plasmon needs ε₁ near −3.5 and a small ε₂.", "From 5.69 eV to 5.76 eV, ε₁ is negative for one polarisation and positive for another. But to count as hyperbolic it has to be larger in size than ε₂ in both, and no such range is 0.05 eV wide. Within that stretch it comes nearest at 5.74 eV, where ε is −0.06 + 5.9i across c and 0.09 + 6.0i along c."]}, "run_times": {"this_property": ["r²SCAN single point with independent-particle optics (20 atoms, 256 k-points, 128-point k-mesh for the optics, 339 bands, k·p interpolation between the k-points): 8.4 min on 4 vCPUs (Intel Xeon)."]}}